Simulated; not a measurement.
{"subject": "A step of wet etching: the Si–N bond of Si(NH₂)(OH)₂–NH₂, attacked in water by HF with HCl, with 3 further water molecules", "context": "The cluster is a free molecule that stands for one site of silicon nitride, with no lattice to hold it. The etchant is met in HF–HCl cleans. Clusters and etchants are crossed systematically, so this needn't be a workable etch, and one step's rate isn't a film's etch rate.", "cluster_smiles": "N[Si:1](O)(O)[NH2:2]", "etchant_smiles": "[FH:3].Cl", "numbered_atoms": "1 is the centre, 2 leaves it, and 3 or an atom like it attacks. Protons on N, O, S and halogens are free to move, so the names are of the starting forms.", "total_charge": 0, "method": {"search": "A learned potential (OrbMol-v2), with a correction for the solvent that we fitted to DFT, searched at random for the complexes, intermediates and saddles, with protons passing directly or by way of the other molecules. It kept only paths on which the named etchant breaks the named bond, though a water may bind the centre too, and which leave the cluster's other bonds whole. So an attack by another of the molecules, on another bond or on a capping group may be faster. Most of that search ran on a quicker network that we taught to copy the potential, which then refined the lowest. All structures are closed shells, so no path by way of radicals, or of the solid's own electrons and holes, was searched.", "structures_and_vibrations": "B3LYP-D4 in PySCF, in a C-PCM continuum of water with SMD's radii (but at least 2 Å for metals), then converged the lowest candidates, followed each saddle downhill to both its ends by relaxations in short steps, and gave the vibrations, by differences of its forces. Its basis is def2-SVP on H to F, and def2-TZVP on heavier atoms without the main groups' f functions, with diffuse functions on N, chalcogens and halogens. Every structure, vibration and energy here is from DFT or beyond. ", "energies": "Final energies are single points by PySCF, in the def2-TZVPD basis with density fitting, in SMD's continuum of water at 25 °C, with SMD18's radii for Br and I and at least 2 Å for each metal. Elements past Kr have def2's scalar-relativistic core potentials, and there is no other relativity, no spin–orbit coupling and no counterpoise correction. The second continuum is C-PCM, with 1.2 times the van der Waals radii (1.32 Å for H, and at least 2.4 Å for metals) and no surface tensions. The values in a vacuum are on the same structures. There most ions with two or more negative charges don't bind their last electrons, which only the basis holds in. CCSD(T) is a composite estimate of its basis limit in a vacuum, with ωB97M-V's solvation energy added: Hartree–Fock in quadruple zeta, MP2's correlation extrapolated from triple and quadruple zeta (both by PySCF), and Psi4's DLPNO-CCSD(T) less its local MP2 in triple zeta, with its normal cut-offs, but for a tight one on pairs and looser ones on triples. The bases are jun-cc-pV(n+d)Z for H, B to F and Al to Cl, cc-pwCVnZ for the d block, and aug-cc-pwCVnZ less its highest diffuse shell for the heavier p block, with core potentials from Cu on. The d block's outer cores and the heavier p block's d shells are correlated, and other cores are frozen. On 14 small reactions of ours, the local approximation was 0.014 eV (0.6% of their mean size) from canonical CCSD(T) on average, and at most 0.04 eV (3%), and bound every complex a little too weakly.", "charges_and_bond_orders": "Charges, Wiberg's bond orders (both in intrinsic atomic orbitals) and frontier levels are ωB97M-V's in SMD. Atoms are numbered by their lines in that point's own structure, and angles are in degrees.", "free_energies": "A free energy adds to each method's energy the zero-point and thermal terms of a rigid rotor and harmonic oscillator, with Grimme's free-rotor entropy for soft modes, at 1 mol/L. Each state is the lowest arrangement that was found for it, with no symmetry number or entropy of conformers, so values are for one bond. Changes of conformer and of hydrogen bonds, the moves of protons away from an intermediate's centre or within the reactants' and products' complexes, and a metal's uptake of water are all taken to be fast.", "barriers_and_rates": "The barrier is the largest rise in free energy along the path, from the separate reactants, their complex, or any intermediate that is reached before that rise's top. B3LYP-D4, with estimated thermal terms, judges which minima off the path are so reached. But where such a minimum seemed deep enough to raise the barrier, and its way in lay within about 30 kJ/mol of that top, ωB97M-V at 25 °C settles it for all methods. Every method's barrier is along the path that is lowest by ωB97M-V, which needn't be its own lowest. Rates are Eyring's, with no tunnelling or recrossing. The continuum is that of pure water at 25 °C at every temperature, which is a rough stand-in for a hot or concentrated bath, and its own entropy is counted in the energy. Bringing molecules together costs a gas's entropy here, so a barrier from the separate reactants probably grows too fast with temperature, by roughly 15 kJ/mol in 100 K, and these rates give no reliable activation energy."}, "known_errors": "These calculations missed their check against measurements, in every method. On 31 measured rates of molecules in water, ωB97M-V's barriers are 13 kJ/mol (17%) off on average, which is over a hundredfold in rate. It orders 49 of 53 clearly different pairs of molecules' rates rightly, but its differences are about as far off as the measured ones are large. Against 19 etch rates of Si, Ge and their compounds, each taken as one site's barrier, it's 27 kJ/mol (30%) off, and orders only 16 of 21 clear pairs rightly, so it doesn't predict selectivities. Its 22 activation energies are 30 kJ/mol (51%) too low on average. No molecule tested an oxidation, fluoride's attack on Si, or any bond of Si or Ge but Si–O, and nothing tested HfO₂, ZrO₂, a low-k film or any III–V compound but AlN. For Si–N bonds, ωB97M-V's barriers are 38 kJ/mol (40%) too low on average against six etch rates of silicon nitride, and they wrongly make it faster than silica in dilute HF. In our own tests, three new searches in place of the one, with an earlier and less thorough way of following them up, moved 102 barriers by 4 kJ/mol (6%) on average, 13 of them by over 10, and by at most 26. Converging and vibrating the structures again in a triple-zeta basis on every atom moved 21 smaller cases' barriers by 1.2 kJ/mol (1.4%) on average, and by at most 4. The forces leave out the grid's response. Adding it, on a finer grid, moved 34 structures' free energies by 0.3 kJ/mol on average (0.4% of a typical barrier), and by at most 3.", "separate_reactants": {"about": "The zero of every level is the cluster alone at 1 mol/L, and the etchant together with its waters at 1 mol/L, each in the continuum. That leaves out the coming together of Cl⁻, H₃O⁺ and HF from a dilute bath, whose free energy is +45 kJ/mol by ωB97M-V at 1 mol/L, from three waters round each.", "cluster": {"centre": "Si2", "centre's_charge": 1.85, "centre's_neighbours": [{"atoms": "Si2–N3", "group": "NH₂, which leaves", "length_ang": 1.702, "bond_order": 0.83, "charge": -1.07, "hydrogen_bonds_accepted": 0}, {"atoms": "Si2–N1", "group": "NH₂", "length_ang": 1.699, "bond_order": 0.83, "charge": -1.06, "hydrogen_bonds_accepted": 0, "angle_from_the_leaving_atom": 107}, {"atoms": "Si2–O4", "group": "OH", "length_ang": 1.661, "bond_order": 0.71, "charge": -0.93, "hydrogen_bonds_accepted": 0, "angle_from_the_leaving_atom": 106}, {"atoms": "Si2–O5", "group": "OH", "length_ang": 1.656, "bond_order": 0.71, "charge": -0.93, "hydrogen_bonds_accepted": 0, "angle_from_the_leaving_atom": 119}], "highest_filled_eV": -9.861, "lowest_empty_eV": 0.706}, "etchant_with_its_waters": {"molecules": "Cl⁻ + HF + H₃O⁺ + 2 H₂O", "highest_filled_eV": -9.801, "imaginary_modes_counted_as_real_per_cm": ["38i"]}}, "mechanism": "associative: the centre takes a new group, and the bond breaks afterwards", "lowest_path_found": [{"point": "the reactants' complex", "molecules": "SiH₇N₂O₂⁺ + HF + Cl⁻ + 3 H₂O", "free_energy_at_25_C_kJ_per_mol": {"ωB97M-V": -35.8, "PBE0-D3(BJ)": -41.2, "r²SCAN-D4": -39.7, "LC-ωPBE-D3(BJ)": -36.3, "CCSD(T)": -38.0, "ωB97M-V in C-PCM": -44.0}, "energy_without_thermal_terms_by_ωB97M-V_kJ_per_mol": -100.7, "centre": "Si2", "centre's_charge": 1.9, "centre's_neighbours": [{"atoms": "Si2–N5", "group": "NH₃, which leaves", "length_ang": 1.854, "bond_order": 0.51, "charge": -0.8, "hydrogen_bonds_accepted": 0}, {"atoms": "Si2–N1", "group": "NH₂", "length_ang": 1.677, "bond_order": 0.87, "charge": -1.06, "hydrogen_bonds_accepted": 0, "angle_from_the_leaving_atom": 109}, {"atoms": "Si2–O3", "group": "OH", "length_ang": 1.615, "bond_order": 0.81, "charge": -0.93, "hydrogen_bonds_accepted": 0, "angle_from_the_leaving_atom": 104}, {"atoms": "Si2–O4", "group": "OH", "length_ang": 1.611, "bond_order": 0.83, "charge": -0.93, "hydrogen_bonds_accepted": 0, "angle_from_the_leaving_atom": 105}]}, {"point": "saddle 1", "what": "Between the two ends of its descents, Si2–F6 forms and H17 moves from F6 to O8.", "unstable_mode_per_cm": "216i", "that_mode_mostly_changes": ["Si2–F6", "O8–H17", "F6–H17"], "free_energy_at_25_C_kJ_per_mol": {"ωB97M-V": -18.0, "PBE0-D3(BJ)": -15.0, "r²SCAN-D4": -19.0, "LC-ωPBE-D3(BJ)": -14.0, "CCSD(T)": -16.1, "ωB97M-V in C-PCM": -19.9}, "energy_without_thermal_terms_by_ωB97M-V_kJ_per_mol": -90.9, "centre": "Si2", "centre's_charge": 1.86, "centre's_neighbours": [{"atoms": "Si2–N5", "group": "NH₃, which leaves", "length_ang": 1.864, "bond_order": 0.52, "charge": -0.79, "hydrogen_bonds_accepted": 0}, {"atoms": "Si2–N1", "group": "NH₂", "length_ang": 1.713, "bond_order": 0.8, "charge": -1.02, "hydrogen_bonds_accepted": 1, "angle_from_the_leaving_atom": 97}, {"atoms": "Si2–O3", "group": "OH", "length_ang": 1.628, "bond_order": 0.78, "charge": -0.92, "hydrogen_bonds_accepted": 0, "angle_from_the_leaving_atom": 98}, {"atoms": "Si2–O4", "group": "OH", "length_ang": 1.64, "bond_order": 0.76, "charge": -0.9, "hydrogen_bonds_accepted": 0, "angle_from_the_leaving_atom": 95}, {"atoms": "Si2–F6", "group": "F", "length_ang": 2.249, "bond_order": 0.19, "charge": -0.57, "hydrogen_bonds_accepted": 1, "angle_from_the_leaving_atom": 176}], "other_changing_bonds": [{"atoms": "F6–H17", "length_ang": 1.138, "bond_order": 0.41}, {"atoms": "O8–H17", "length_ang": 1.21, "bond_order": 0.41}]}, {"point": "intermediate 1", "what": "an adduct", "molecules": "SiH₇N₂O₂F + Cl⁻ + H₃O⁺ + 2 H₂O", "free_energy_at_25_C_kJ_per_mol": {"ωB97M-V": -60.8, "PBE0-D3(BJ)": -61.0, "r²SCAN-D4": -65.4, "LC-ωPBE-D3(BJ)": -58.5, "CCSD(T)": -64.1, "ωB97M-V in C-PCM": -62.6}, "energy_without_thermal_terms_by_ωB97M-V_kJ_per_mol": -145.3, "centre": "Si2", "centre's_charge": 1.87, "centre's_neighbours": [{"atoms": "Si2–N5", "group": "NH₃, which leaves", "length_ang": 1.966, "bond_order": 0.43, "charge": -0.77, "hydrogen_bonds_accepted": 0}, {"atoms": "Si2–N1", "group": "NH₂", "length_ang": 1.74, "bond_order": 0.75, "charge": -1.02, "hydrogen_bonds_accepted": 1, "angle_from_the_leaving_atom": 90}, {"atoms": "Si2–O3", "group": "OH", "length_ang": 1.698, "bond_order": 0.65, "charge": -0.87, "hydrogen_bonds_accepted": 1, "angle_from_the_leaving_atom": 86}, {"atoms": "Si2–O4", "group": "OH", "length_ang": 1.67, "bond_order": 0.72, "charge": -0.92, "hydrogen_bonds_accepted": 0, "angle_from_the_leaving_atom": 86}, {"atoms": "Si2–F6", "group": "F", "length_ang": 1.706, "bond_order": 0.51, "charge": -0.65, "hydrogen_bonds_accepted": 0, "angle_from_the_leaving_atom": 177}]}, {"point": "saddle 2", "what": "Between the two ends of its descents, H14 moves from O10 to O4 and H24 moves from O9 to O10.", "unstable_mode_per_cm": "586i", "that_mode_mostly_changes": ["O10–H14", "O4–H14"], "free_energy_at_25_C_kJ_per_mol": {"ωB97M-V": -52.3, "PBE0-D3(BJ)": -50.0, "r²SCAN-D4": -56.8, "LC-ωPBE-D3(BJ)": -49.9, "CCSD(T)": -53.4, "ωB97M-V in C-PCM": -55.4}, "energy_without_thermal_terms_by_ωB97M-V_kJ_per_mol": -130.1, "centre": "Si2", "centre's_charge": 1.86, "centre's_neighbours": [{"atoms": "Si2–N5", "group": "NH₃, which leaves", "length_ang": 1.969, "bond_order": 0.43, "charge": -0.78, "hydrogen_bonds_accepted": 0}, {"atoms": "Si2–N1", "group": "NH₂", "length_ang": 1.7, "bond_order": 0.86, "charge": -1.04, "hydrogen_bonds_accepted": 0, "angle_from_the_leaving_atom": 90}, {"atoms": "Si2–O3", "group": "OH", "length_ang": 1.685, "bond_order": 0.68, "charge": -0.9, "hydrogen_bonds_accepted": 1, "angle_from_the_leaving_atom": 85}, {"atoms": "Si2–O4", "group": "OH₂", "length_ang": 1.722, "bond_order": 0.58, "charge": -0.8, "hydrogen_bonds_accepted": 0, "angle_from_the_leaving_atom": 89}, {"atoms": "Si2–F6", "group": "F", "length_ang": 1.696, "bond_order": 0.51, "charge": -0.65, "hydrogen_bonds_accepted": 0, "angle_from_the_leaving_atom": 177}], "other_changing_bonds": [{"atoms": "O4–H14", "length_ang": 1.207, "bond_order": 0.41}, {"atoms": "O9–H24", "length_ang": 1.601, "bond_order": 0.16}, {"atoms": "O10–H14", "length_ang": 1.211, "bond_order": 0.42}]}, {"point": "intermediate 2", "what": "an adduct", "molecules": "SiH₈N₂O₂F⁺ + Cl⁻ + 3 H₂O", "free_energy_at_25_C_kJ_per_mol": {"ωB97M-V": -55.3, "PBE0-D3(BJ)": -51.0, "r²SCAN-D4": -56.6, "LC-ωPBE-D3(BJ)": -52.4, "CCSD(T)": -59.8, "ωB97M-V in C-PCM": -61.8}, "energy_without_thermal_terms_by_ωB97M-V_kJ_per_mol": -134.4, "centre": "Si2", "centre's_charge": 1.86, "centre's_neighbours": [{"atoms": "Si2–N5", "group": "NH₃, which leaves", "length_ang": 1.958, "bond_order": 0.45, "charge": -0.78, "hydrogen_bonds_accepted": 0}, {"atoms": "Si2–N1", "group": "NH₂", "length_ang": 1.697, "bond_order": 0.87, "charge": -1.04, "hydrogen_bonds_accepted": 0, "angle_from_the_leaving_atom": 90}, {"atoms": "Si2–O3", "group": "OH", "length_ang": 1.676, "bond_order": 0.69, "charge": -0.89, "hydrogen_bonds_accepted": 1, "angle_from_the_leaving_atom": 86}, {"atoms": "Si2–O4", "group": "OH₂", "length_ang": 1.748, "bond_order": 0.54, "charge": -0.73, "hydrogen_bonds_accepted": 0, "angle_from_the_leaving_atom": 87}, {"atoms": "Si2–F6", "group": "F", "length_ang": 1.686, "bond_order": 0.52, "charge": -0.64, "hydrogen_bonds_accepted": 0, "angle_from_the_leaving_atom": 176}]}, {"point": "saddle 3", "what": "Between the two ends of its descents, H21 moves from O10 to O9, H22 moves from O9 to N1 and H23 moves from O3 to O10.", "unstable_mode_per_cm": "451i", "that_mode_mostly_changes": ["O10–H23", "O3–H23"], "free_energy_at_25_C_kJ_per_mol": {"ωB97M-V": -49.8, "PBE0-D3(BJ)": -47.8, "r²SCAN-D4": -54.0, "LC-ωPBE-D3(BJ)": -47.3, "CCSD(T)": -52.0, "ωB97M-V in C-PCM": -55.3}, "energy_without_thermal_terms_by_ωB97M-V_kJ_per_mol": -128.5, "centre": "Si2", "centre's_charge": 1.87, "centre's_neighbours": [{"atoms": "Si2–N5", "group": "NH₃, which leaves", "length_ang": 1.962, "bond_order": 0.44, "charge": -0.78, "hydrogen_bonds_accepted": 0}, {"atoms": "Si2–N1", "group": "NH₂", "length_ang": 1.728, "bond_order": 0.79, "charge": -1.02, "hydrogen_bonds_accepted": 1, "angle_from_the_leaving_atom": 89}, {"atoms": "Si2–O3", "group": "OH₂", "length_ang": 1.729, "bond_order": 0.57, "charge": -0.77, "hydrogen_bonds_accepted": 0, "angle_from_the_leaving_atom": 89}, {"atoms": "Si2–O4", "group": "OH", "length_ang": 1.663, "bond_order": 0.73, "charge": -0.91, "hydrogen_bonds_accepted": 0, "angle_from_the_leaving_atom": 86}, {"atoms": "Si2–F6", "group": "F", "length_ang": 1.692, "bond_order": 0.52, "charge": -0.64, "hydrogen_bonds_accepted": 0, "angle_from_the_leaving_atom": 177}], "other_changing_bonds": [{"atoms": "O3–H23", "length_ang": 1.165, "bond_order": 0.45}, {"atoms": "O9–H21", "length_ang": 1.623, "bond_order": 0.15}, {"atoms": "O10–H23", "length_ang": 1.257, "bond_order": 0.37}]}, {"point": "intermediate 3", "what": "an adduct", "molecules": "SiH₈N₂O₂F⁺ + Cl⁻ + 3 H₂O", "free_energy_at_25_C_kJ_per_mol": {"ωB97M-V": -117.7, "PBE0-D3(BJ)": -108.9, "r²SCAN-D4": -114.2, "LC-ωPBE-D3(BJ)": -112.1, "CCSD(T)": -126.4, "ωB97M-V in C-PCM": -126.4}, "energy_without_thermal_terms_by_ωB97M-V_kJ_per_mol": -203.2, "centre": "Si2", "centre's_charge": 1.9, "centre's_neighbours": [{"atoms": "Si2–N5", "group": "NH₃, which leaves", "length_ang": 1.931, "bond_order": 0.47, "charge": -0.77, "hydrogen_bonds_accepted": 0}, {"atoms": "Si2–N1", "group": "NH₃", "length_ang": 1.94, "bond_order": 0.46, "charge": -0.77, "hydrogen_bonds_accepted": 0, "angle_from_the_leaving_atom": 175}, {"atoms": "Si2–O3", "group": "OH", "length_ang": 1.646, "bond_order": 0.74, "charge": -0.94, "hydrogen_bonds_accepted": 0, "angle_from_the_leaving_atom": 88}, {"atoms": "Si2–O4", "group": "OH", "length_ang": 1.638, "bond_order": 0.77, "charge": -0.94, "hydrogen_bonds_accepted": 0, "angle_from_the_leaving_atom": 94}, {"atoms": "Si2–F6", "group": "F", "length_ang": 1.641, "bond_order": 0.58, "charge": -0.61, "hydrogen_bonds_accepted": 0, "angle_from_the_leaving_atom": 88}]}, {"point": "saddle 4", "what": "Between the two ends of its descents, Si2–N5 breaks.", "unstable_mode_per_cm": "97i", "that_mode_mostly_changes": ["Si2–N5"], "free_energy_at_25_C_kJ_per_mol": {"ωB97M-V": -76.8, "PBE0-D3(BJ)": -67.9, "r²SCAN-D4": -74.5, "LC-ωPBE-D3(BJ)": -66.8, "CCSD(T)": -83.6, "ωB97M-V in C-PCM": -85.1}, "energy_without_thermal_terms_by_ωB97M-V_kJ_per_mol": -145.0, "centre": "Si2", "centre's_charge": 1.99, "centre's_neighbours": [{"atoms": "Si2–N5", "group": "NH₃, which leaves", "length_ang": 3.084, "bond_order": 0.06, "charge": -0.88, "hydrogen_bonds_accepted": 0}, {"atoms": "Si2–N1", "group": "NH₃", "length_ang": 1.809, "bond_order": 0.57, "charge": -0.82, "hydrogen_bonds_accepted": 0, "angle_from_the_leaving_atom": 67}, {"atoms": "Si2–O3", "group": "OH", "length_ang": 1.601, "bond_order": 0.83, "charge": -0.91, "hydrogen_bonds_accepted": 0, "angle_from_the_leaving_atom": 83}, {"atoms": "Si2–O4", "group": "OH", "length_ang": 1.599, "bond_order": 0.85, "charge": -0.93, "hydrogen_bonds_accepted": 0, "angle_from_the_leaving_atom": 77}, {"atoms": "Si2–F6", "group": "F", "length_ang": 1.608, "bond_order": 0.62, "charge": -0.59, "hydrogen_bonds_accepted": 0, "angle_from_the_leaving_atom": 166}]}, {"point": "the products' complex", "molecules": "SiH₆NO₃F + NH₄⁺ + Cl⁻ + 2 H₂O", "free_energy_at_25_C_kJ_per_mol": {"ωB97M-V": -156.4, "PBE0-D3(BJ)": -145.8, "r²SCAN-D4": -152.0, "LC-ωPBE-D3(BJ)": -152.7, "CCSD(T)": -164.4, "ωB97M-V in C-PCM": -156.0}, "energy_without_thermal_terms_by_ωB97M-V_kJ_per_mol": -244.5, "centre": "Si2", "centre's_charge": 1.91, "centre's_neighbours": [{"atoms": "Si2–N5", "group": "NH₄, which leaves", "length_ang": 3.861, "bond_order": 0, "charge": -0.6, "hydrogen_bonds_accepted": 0}, {"atoms": "Si2–N1", "group": "NH₃", "length_ang": 1.94, "bond_order": 0.44, "charge": -0.77, "hydrogen_bonds_accepted": 0}, {"atoms": "Si2–O3", "group": "OH", "length_ang": 1.664, "bond_order": 0.72, "charge": -0.92, "hydrogen_bonds_accepted": 0}, {"atoms": "Si2–O4", "group": "OH", "length_ang": 1.672, "bond_order": 0.69, "charge": -0.89, "hydrogen_bonds_accepted": 1}, {"atoms": "Si2–F6", "group": "F", "length_ang": 1.705, "bond_order": 0.52, "charge": -0.64, "hydrogen_bonds_accepted": 0}, {"atoms": "Si2–O8", "group": "OH", "length_ang": 1.686, "bond_order": 0.66, "charge": -0.88, "hydrogen_bonds_accepted": 2}]}], "barrier": {"at_25_C_kJ_per_mol": {"ωB97M-V": 40.9, "PBE0-D3(BJ)": 41.0, "r²SCAN-D4": 39.8, "LC-ωPBE-D3(BJ)": 45.3, "CCSD(T)": 42.7, "ωB97M-V in C-PCM": 41.3}, "range_over_the_methods_kJ_per_mol": 5.5, "that_range_as_percent_of_ωB97M-V's_barrier": 13, "by_ωB97M-V_it_runs": "from intermediate 3 to saddle 4", "its_parts_by_ωB97M-V_kJ_per_mol": {"energy_in_a_vacuum": 38.6, "the_continuum": 19.6, "zero_point_energy": -14.8, "thermal_enthalpy": 2.2, "minus_T_times_entropy": -4.8}, "the_same_rise_by_the_structures'_B3LYP-D4_kJ_per_mol": 34.3}, "rates": [{"celsius": 25, "barrier_by_ωB97M-V_kJ_per_mol": 40.9, "log10_of_the_rate_per_second_with_1_mol_per_L_of_etchant_with_its_parts_together": {"ωB97M-V": 5.6, "PBE0-D3(BJ)": 5.6, "r²SCAN-D4": 5.8, "LC-ωPBE-D3(BJ)": 4.9, "CCSD(T)": 5.3, "ωB97M-V in C-PCM": 5.5}}, {"celsius": 80, "barrier_by_ωB97M-V_kJ_per_mol": 40.0, "log10_of_the_rate_per_second_with_1_mol_per_L_of_etchant_with_its_parts_together": {"ωB97M-V": 6.9, "PBE0-D3(BJ)": 6.9, "r²SCAN-D4": 7.1, "LC-ωPBE-D3(BJ)": 6.3, "CCSD(T)": 6.7, "ωB97M-V in C-PCM": 6.9}}], "another_path": {"mechanism": "associative: the centre takes a new group, and the bond breaks afterwards", "points": ["the reactants' complex", {"point": "saddle 5", "what": "Between the two ends of its descents, Si2–O8 forms, H13 moves from F6 to O3 and H15 moves from O8 to F6.", "unstable_mode_per_cm": "72i", "that_mode_mostly_changes": ["Si2–O8"], "free_energy_at_25_C_kJ_per_mol": {"ωB97M-V": -10.2, "PBE0-D3(BJ)": -7.9, "r²SCAN-D4": -12.6, "LC-ωPBE-D3(BJ)": -8.7, "CCSD(T)": -7.7, "ωB97M-V in C-PCM": -16.0}, "energy_without_thermal_terms_by_ωB97M-V_kJ_per_mol": -89.5, "centre": "Si2", "centre's_charge": 1.87, "centre's_neighbours": [{"atoms": "Si2–N5", "group": "NH₃, which leaves", "length_ang": 1.829, "bond_order": 0.56, "charge": -0.8, "hydrogen_bonds_accepted": 0}, {"atoms": "Si2–N1", "group": "NH₃", "length_ang": 1.841, "bond_order": 0.55, "charge": -0.79, "hydrogen_bonds_accepted": 0, "angle_from_the_leaving_atom": 96}, {"atoms": "Si2–O3", "group": "OH", "length_ang": 1.582, "bond_order": 0.94, "charge": -0.96, "hydrogen_bonds_accepted": 0, "angle_from_the_leaving_atom": 115}, {"atoms": "Si2–O4", "group": "OH", "length_ang": 1.608, "bond_order": 0.83, "charge": -0.91, "hydrogen_bonds_accepted": 0, "angle_from_the_leaving_atom": 112}, {"atoms": "Si2–O8", "group": "OH₂", "length_ang": 2.529, "bond_order": 0.14, "charge": -0.79, "hydrogen_bonds_accepted": 0, "angle_from_the_leaving_atom": 74}], "other_changing_bonds": [{"atoms": "O3–H13", "length_ang": 1.1, "bond_order": 0.53}, {"atoms": "F6–H13", "length_ang": 1.274, "bond_order": 0.29}]}, {"point": "intermediate 4", "what": "an adduct", "molecules": "SiH₉N₂O₃⁺ + HF + Cl⁻ + 2 H₂O", "free_energy_at_25_C_kJ_per_mol": {"ωB97M-V": -93.6, "PBE0-D3(BJ)": -89.9, "r²SCAN-D4": -95.7, "LC-ωPBE-D3(BJ)": -93.4, "CCSD(T)": -97.4, "ωB97M-V in C-PCM": -97.7}, "energy_without_thermal_terms_by_ωB97M-V_kJ_per_mol": -179.2, "centre": "Si2", "centre's_charge": 1.85, "centre's_neighbours": [{"atoms": "Si2–N5", "group": "NH₃, which leaves", "length_ang": 1.956, "bond_order": 0.45, "charge": -0.76, "hydrogen_bonds_accepted": 0}, {"atoms": "Si2–N1", "group": "NH₃", "length_ang": 1.955, "bond_order": 0.46, "charge": -0.77, "hydrogen_bonds_accepted": 0, "angle_from_the_leaving_atom": 178}, {"atoms": "Si2–O3", "group": "OH", "length_ang": 1.661, "bond_order": 0.73, "charge": -0.91, "hydrogen_bonds_accepted": 0, "angle_from_the_leaving_atom": 92}, {"atoms": "Si2–O4", "group": "OH", "length_ang": 1.663, "bond_order": 0.71, "charge": -0.91, "hydrogen_bonds_accepted": 1, "angle_from_the_leaving_atom": 87}, {"atoms": "Si2–O8", "group": "OH", "length_ang": 1.65, "bond_order": 0.74, "charge": -0.94, "hydrogen_bonds_accepted": 0, "angle_from_the_leaving_atom": 88}]}, {"point": "saddle 6", "what": "Between the two ends of its descents, Si2–F6 forms and H21 moves from F6 to O10.", "unstable_mode_per_cm": "159i", "that_mode_mostly_changes": ["Si2–F6", "O10–H21", "F6–H21"], "free_energy_at_25_C_kJ_per_mol": {"ωB97M-V": -47.0, "PBE0-D3(BJ)": -38.1, "r²SCAN-D4": -48.9, "LC-ωPBE-D3(BJ)": -43.3, "CCSD(T)": -45.8, "ωB97M-V in C-PCM": -50.4}, "energy_without_thermal_terms_by_ωB97M-V_kJ_per_mol": -131.2, "centre": "Si2", "centre's_charge": 1.84, "centre's_neighbours": [{"atoms": "Si2–N5", "group": "NH₃, which leaves", "length_ang": 1.94, "bond_order": 0.45, "charge": -0.76, "hydrogen_bonds_accepted": 0}, {"atoms": "Si2–N1", "group": "NH₃", "length_ang": 1.948, "bond_order": 0.47, "charge": -0.76, "hydrogen_bonds_accepted": 0, "angle_from_the_leaving_atom": 163}, {"atoms": "Si2–O3", "group": "OH", "length_ang": 1.673, "bond_order": 0.68, "charge": -0.94, "hydrogen_bonds_accepted": 0, "angle_from_the_leaving_atom": 98}, {"atoms": "Si2–O4", "group": "OH", "length_ang": 1.695, "bond_order": 0.67, "charge": -0.89, "hydrogen_bonds_accepted": 1, "angle_from_the_leaving_atom": 85}, {"atoms": "Si2–F6", "group": "F", "length_ang": 2.387, "bond_order": 0.14, "charge": -0.6, "hydrogen_bonds_accepted": 1, "angle_from_the_leaving_atom": 83}, {"atoms": "Si2–O8", "group": "OH", "length_ang": 1.693, "bond_order": 0.66, "charge": -0.94, "hydrogen_bonds_accepted": 0, "angle_from_the_leaving_atom": 89}], "other_changing_bonds": [{"atoms": "F6–H21", "length_ang": 1.142, "bond_order": 0.41}, {"atoms": "O10–H21", "length_ang": 1.211, "bond_order": 0.42}]}, {"point": "intermediate 5", "what": "an adduct", "molecules": "SiH₉N₂O₃F + Cl⁻ + H₃O⁺ + H₂O", "free_energy_at_25_C_kJ_per_mol": {"ωB97M-V": -79.0, "PBE0-D3(BJ)": -71.8, "r²SCAN-D4": -81.3, "LC-ωPBE-D3(BJ)": -77.9, "CCSD(T)": -80.4, "ωB97M-V in C-PCM": -84.1}, "energy_without_thermal_terms_by_ωB97M-V_kJ_per_mol": -168.9, "centre": "Si2", "centre's_charge": 1.84, "centre's_neighbours": [{"atoms": "Si2–N5", "group": "NH₃, which leaves", "length_ang": 1.968, "bond_order": 0.44, "charge": -0.76, "hydrogen_bonds_accepted": 0}, {"atoms": "Si2–N1", "group": "NH₃", "length_ang": 1.976, "bond_order": 0.44, "charge": -0.76, "hydrogen_bonds_accepted": 0, "angle_from_the_leaving_atom": 85}, {"atoms": "Si2–O3", "group": "OH", "length_ang": 1.748, "bond_order": 0.59, "charge": -0.89, "hydrogen_bonds_accepted": 1, "angle_from_the_leaving_atom": 176}, {"atoms": "Si2–O4", "group": "OH", "length_ang": 1.779, "bond_order": 0.52, "charge": -0.85, "hydrogen_bonds_accepted": 1, "angle_from_the_leaving_atom": 88}, {"atoms": "Si2–F6", "group": "F", "length_ang": 1.716, "bond_order": 0.49, "charge": -0.65, "hydrogen_bonds_accepted": 0, "angle_from_the_leaving_atom": 87}, {"atoms": "Si2–O8", "group": "OH", "length_ang": 1.73, "bond_order": 0.62, "charge": -0.95, "hydrogen_bonds_accepted": 0, "angle_from_the_leaving_atom": 87}]}, {"point": "saddle 7", "what": "Between the two ends of its descents, H18 moves from O9 to O4.", "unstable_mode_per_cm": "426i", "that_mode_mostly_changes": ["O4–H18", "O9–H18"], "free_energy_at_25_C_kJ_per_mol": {"ωB97M-V": -82.9, "PBE0-D3(BJ)": -75.9, "r²SCAN-D4": -85.8, "LC-ωPBE-D3(BJ)": -82.1, "CCSD(T)": -84.1, "ωB97M-V in C-PCM": -91.5}, "energy_without_thermal_terms_by_ωB97M-V_kJ_per_mol": -167.2, "note": "By ωB97M-V, with the thermal terms, it lies under a neighbouring minimum, and so is no barrier from that side.", "centre": "Si2", "centre's_charge": 1.84, "centre's_neighbours": [{"atoms": "Si2–N5", "group": "NH₃, which leaves", "length_ang": 1.967, "bond_order": 0.44, "charge": -0.76, "hydrogen_bonds_accepted": 0}, {"atoms": "Si2–N1", "group": "NH₃", "length_ang": 1.966, "bond_order": 0.44, "charge": -0.76, "hydrogen_bonds_accepted": 0, "angle_from_the_leaving_atom": 86}, {"atoms": "Si2–O3", "group": "OH", "length_ang": 1.736, "bond_order": 0.6, "charge": -0.89, "hydrogen_bonds_accepted": 1, "angle_from_the_leaving_atom": 177}, {"atoms": "Si2–O4", "group": "OH", "length_ang": 1.809, "bond_order": 0.48, "charge": -0.8, "hydrogen_bonds_accepted": 1, "angle_from_the_leaving_atom": 89}, {"atoms": "Si2–F6", "group": "F", "length_ang": 1.709, "bond_order": 0.5, "charge": -0.65, "hydrogen_bonds_accepted": 0, "angle_from_the_leaving_atom": 86}, {"atoms": "Si2–O8", "group": "OH", "length_ang": 1.728, "bond_order": 0.62, "charge": -0.95, "hydrogen_bonds_accepted": 0, "angle_from_the_leaving_atom": 86}], "other_changing_bonds": [{"atoms": "O4–H18", "length_ang": 1.247, "bond_order": 0.38}, {"atoms": "O9–H18", "length_ang": 1.173, "bond_order": 0.46}]}, {"point": "intermediate 6", "what": "an adduct", "molecules": "SiH₁₀N₂O₃F⁺ + Cl⁻ + 2 H₂O", "free_energy_at_25_C_kJ_per_mol": {"ωB97M-V": -104.9, "PBE0-D3(BJ)": -92.0, "r²SCAN-D4": -100.5, "LC-ωPBE-D3(BJ)": -100.5, "CCSD(T)": -108.4, "ωB97M-V in C-PCM": -109.7}, "energy_without_thermal_terms_by_ωB97M-V_kJ_per_mol": -193.9, "centre": "Si2", "centre's_charge": 1.86, "centre's_neighbours": [{"atoms": "Si2–N5", "group": "NH₃, which leaves", "length_ang": 1.958, "bond_order": 0.44, "charge": -0.76, "hydrogen_bonds_accepted": 0}, {"atoms": "Si2–N1", "group": "NH₃", "length_ang": 1.954, "bond_order": 0.45, "charge": -0.76, "hydrogen_bonds_accepted": 0, "angle_from_the_leaving_atom": 178}, {"atoms": "Si2–O3", "group": "OH", "length_ang": 1.723, "bond_order": 0.62, "charge": -0.96, "hydrogen_bonds_accepted": 0, "angle_from_the_leaving_atom": 90}, {"atoms": "Si2–O4", "group": "OH", "length_ang": 1.723, "bond_order": 0.62, "charge": -0.96, "hydrogen_bonds_accepted": 0, "angle_from_the_leaving_atom": 90}, {"atoms": "Si2–F6", "group": "F", "length_ang": 1.698, "bond_order": 0.51, "charge": -0.64, "hydrogen_bonds_accepted": 0, "angle_from_the_leaving_atom": 89}, {"atoms": "Si2–O8", "group": "OH₂", "length_ang": 1.842, "bond_order": 0.43, "charge": -0.72, "hydrogen_bonds_accepted": 0, "angle_from_the_leaving_atom": 90}]}, {"point": "saddle 8", "what": "Between the two ends of its descents, Si2–O8 breaks.", "unstable_mode_per_cm": "106i", "that_mode_mostly_changes": ["Si2–O8"], "free_energy_at_25_C_kJ_per_mol": {"ωB97M-V": -80.6, "PBE0-D3(BJ)": -66.5, "r²SCAN-D4": -74.6, "LC-ωPBE-D3(BJ)": -72.5, "CCSD(T)": -85.5, "ωB97M-V in C-PCM": -86.0}, "energy_without_thermal_terms_by_ωB97M-V_kJ_per_mol": -163.0, "centre": "Si2", "centre's_charge": 1.89, "centre's_neighbours": [{"atoms": "Si2–N5", "group": "NH₃, which leaves", "length_ang": 1.921, "bond_order": 0.48, "charge": -0.77, "hydrogen_bonds_accepted": 0}, {"atoms": "Si2–N1", "group": "NH₃", "length_ang": 1.918, "bond_order": 0.48, "charge": -0.76, "hydrogen_bonds_accepted": 0, "angle_from_the_leaving_atom": 169}, {"atoms": "Si2–O3", "group": "OH", "length_ang": 1.66, "bond_order": 0.71, "charge": -0.93, "hydrogen_bonds_accepted": 0, "angle_from_the_leaving_atom": 98}, {"atoms": "Si2–O4", "group": "OH", "length_ang": 1.677, "bond_order": 0.68, "charge": -0.94, "hydrogen_bonds_accepted": 0, "angle_from_the_leaving_atom": 90}, {"atoms": "Si2–F6", "group": "F", "length_ang": 1.659, "bond_order": 0.56, "charge": -0.61, "hydrogen_bonds_accepted": 0, "angle_from_the_leaving_atom": 86}, {"atoms": "Si2–O8", "group": "OH₂", "length_ang": 2.588, "bond_order": 0.13, "charge": -0.79, "hydrogen_bonds_accepted": 0, "angle_from_the_leaving_atom": 89}]}, "intermediate 3", "saddle 4", "the products' complex"], "barrier_at_25_C_kJ_per_mol": {"ωB97M-V": 46.6, "PBE0-D3(BJ)": 51.8, "r²SCAN-D4": 46.8, "LC-ωPBE-D3(BJ)": 50.1, "CCSD(T)": 51.7, "ωB97M-V in C-PCM": 47.2}}, "a_third_path": {"mechanism": "associative: the centre takes a new group, and the bond breaks afterwards", "points": ["the reactants' complex", {"point": "saddle 9", "what": "Between the two ends of its descents, Si2–O8 forms.", "unstable_mode_per_cm": "82i", "that_mode_mostly_changes": ["Si2–O8"], "free_energy_at_25_C_kJ_per_mol": {"ωB97M-V": -8.2, "PBE0-D3(BJ)": -8.1, "r²SCAN-D4": -13.0, "LC-ωPBE-D3(BJ)": -7.3, "CCSD(T)": -6.9, "ωB97M-V in C-PCM": -16.7}, "energy_without_thermal_terms_by_ωB97M-V_kJ_per_mol": -84.7, "centre": "Si2", "centre's_charge": 1.9, "centre's_neighbours": [{"atoms": "Si2–N5", "group": "NH₃, which leaves", "length_ang": 1.811, "bond_order": 0.58, "charge": -0.82, "hydrogen_bonds_accepted": 0}, {"atoms": "Si2–N1", "group": "NH₃", "length_ang": 1.848, "bond_order": 0.54, "charge": -0.79, "hydrogen_bonds_accepted": 0, "angle_from_the_leaving_atom": 98}, {"atoms": "Si2–O3", "group": "OH", "length_ang": 1.581, "bond_order": 0.91, "charge": -0.94, "hydrogen_bonds_accepted": 0, "angle_from_the_leaving_atom": 114}, {"atoms": "Si2–O4", "group": "OH", "length_ang": 1.596, "bond_order": 0.87, "charge": -0.9, "hydrogen_bonds_accepted": 0, "angle_from_the_leaving_atom": 114}, {"atoms": "Si2–O8", "group": "OH₂", "length_ang": 2.7, "bond_order": 0.1, "charge": -0.8, "hydrogen_bonds_accepted": 0, "angle_from_the_leaving_atom": 71}]}, {"point": "intermediate 7", "what": "an adduct", "molecules": "SiH₁₀N₂O₃²⁺ + F⁻ + Cl⁻ + 2 H₂O", "free_energy_at_25_C_kJ_per_mol": {"ωB97M-V": -37.5, "PBE0-D3(BJ)": -40.3, "r²SCAN-D4": -43.9, "LC-ωPBE-D3(BJ)": -42.8, "CCSD(T)": -38.3, "ωB97M-V in C-PCM": -42.1}, "energy_without_thermal_terms_by_ωB97M-V_kJ_per_mol": -120.0, "centre": "Si2", "centre's_charge": 1.86, "centre's_neighbours": [{"atoms": "Si2–N5", "group": "NH₃, which leaves", "length_ang": 1.827, "bond_order": 0.57, "charge": -0.83, "hydrogen_bonds_accepted": 0}, {"atoms": "Si2–N1", "group": "NH₃", "length_ang": 1.933, "bond_order": 0.47, "charge": -0.77, "hydrogen_bonds_accepted": 0, "angle_from_the_leaving_atom": 91}, {"atoms": "Si2–O3", "group": "OH", "length_ang": 1.648, "bond_order": 0.76, "charge": -0.9, "hydrogen_bonds_accepted": 0, "angle_from_the_leaving_atom": 116}, {"atoms": "Si2–O4", "group": "OH", "length_ang": 1.641, "bond_order": 0.78, "charge": -0.91, "hydrogen_bonds_accepted": 0, "angle_from_the_leaving_atom": 115}, {"atoms": "Si2–O8", "group": "OH₂", "length_ang": 1.832, "bond_order": 0.47, "charge": -0.73, "hydrogen_bonds_accepted": 0, "angle_from_the_leaving_atom": 90}]}, {"point": "saddle 10", "what": "Between the two ends of its descents, H15 moves from O8 to O9 and H24 moves from O9 to F6.", "unstable_mode_per_cm": "407i", "that_mode_mostly_changes": ["O9–H15", "O8–H15"], "free_energy_at_25_C_kJ_per_mol": {"ωB97M-V": -40.8, "PBE0-D3(BJ)": -45.2, "r²SCAN-D4": -49.8, "LC-ωPBE-D3(BJ)": -47.2, "CCSD(T)": -40.5, "ωB97M-V in C-PCM": -45.6}, "energy_without_thermal_terms_by_ωB97M-V_kJ_per_mol": -119.7, "note": "By ωB97M-V, with the thermal terms, it lies under a neighbouring minimum, and so is no barrier from that side.", "centre": "Si2", "centre's_charge": 1.86, "centre's_neighbours": [{"atoms": "Si2–N5", "group": "NH₃, which leaves", "length_ang": 1.836, "bond_order": 0.56, "charge": -0.83, "hydrogen_bonds_accepted": 0}, {"atoms": "Si2–N1", "group": "NH₃", "length_ang": 1.943, "bond_order": 0.46, "charge": -0.77, "hydrogen_bonds_accepted": 0, "angle_from_the_leaving_atom": 91}, {"atoms": "Si2–O3", "group": "OH", "length_ang": 1.652, "bond_order": 0.76, "charge": -0.9, "hydrogen_bonds_accepted": 0, "angle_from_the_leaving_atom": 115}, {"atoms": "Si2–O4", "group": "OH", "length_ang": 1.644, "bond_order": 0.77, "charge": -0.91, "hydrogen_bonds_accepted": 0, "angle_from_the_leaving_atom": 115}, {"atoms": "Si2–O8", "group": "OH₂", "length_ang": 1.803, "bond_order": 0.5, "charge": -0.76, "hydrogen_bonds_accepted": 0, "angle_from_the_leaving_atom": 90}], "other_changing_bonds": [{"atoms": "F6–H24", "length_ang": 1.397, "bond_order": 0.22}, {"atoms": "O8–H15", "length_ang": 1.142, "bond_order": 0.48}, {"atoms": "O9–H15", "length_ang": 1.284, "bond_order": 0.35}, {"atoms": "O9–H24", "length_ang": 1.047, "bond_order": 0.62}]}, "intermediate 4", "saddle 6", "intermediate 5", "saddle 7", "intermediate 6", "saddle 8", "intermediate 3", "saddle 4", "the products' complex"], "barrier_at_25_C_kJ_per_mol": {"ωB97M-V": 46.6, "PBE0-D3(BJ)": 51.8, "r²SCAN-D4": 46.8, "LC-ωPBE-D3(BJ)": 50.1, "CCSD(T)": 51.7, "ωB97M-V in C-PCM": 47.2}}, "net_reaction": {"about": "That bond's reaction with the neutral reagent, between separate molecules in the continuum with no explicit water, each at 1 mol/L but for water, which is pure. Against eight measured equilibria, ωB97M-V's net reactions are 28 kJ/mol (109%) too favourable for the four in which HF replaces a borate's OH, and 6 (47%) off on average for the rest. Against the NBS tables (Wagman et al., J. Phys. Chem. Ref. Data 11, Suppl. 2, 1982), ωB97M-V in SMD hydrates a lone HF 14 kJ/mol (43%) too weakly, and a water 4 kJ/mol (16%) too strongly, which by itself makes the side with HF too high.", "smiles": "F + N[Si](N)(O)O >> N + N[Si](O)(O)F", "free_energy_at_25_C_kJ_per_mol": {"ωB97M-V": -86.0, "PBE0-D3(BJ)": -82.2, "r²SCAN-D4": -90.5, "LC-ωPBE-D3(BJ)": -82.2, "CCSD(T)": -85.8, "ωB97M-V in C-PCM": -88.7}, "energy_without_thermal_terms_by_ωB97M-V_kJ_per_mol": -83.3}, "other_saddles_or_held_points": {"about": "These are the structures' own B3LYP-D4 energies, with no thermal terms, above the reactants' complex. None is on the paths above.", "list": [{"between": ["intermediate 6", "intermediate 4"], "is_a_saddle": true, "energy_kJ_per_mol": 10.1, "changing_bonds_ang": ["Si–F 2.31", "F–H 1.16", "O–H 1.57", "O–H 1.02", "O–H 1.19"]}]}, "starts_in_the_search": 9210, "series": ["Si–NH₂, with NH₂ or OH on the centre, in which what changes is the number of OH groups on the centre", "Si(NH₂)(OH)₂–NH₂ with each etchant"], "structures_ang": {"the separate cluster": ["N -1.105 -0.636 -1.033", "Si 0.102 0.155 -0.137", "N -0.211 -0.137 1.510", "O 1.692 -0.255 -0.388", "O 0.032 1.710 -0.703", "H -1.386 -1.586 -0.805", "H -1.252 -0.430 -2.019", "H -1.145 -0.020 1.897", "H 0.505 0.013 2.217", "H 1.991 -1.107 -0.038", "H 0.778 2.294 -0.502"], "the reactants' complex": ["N 0.590 0.295 -3.498", "Si -0.034 0.138 -1.949", "O -1.453 -0.630 -2.028", "O 0.043 1.544 -1.168", "N 1.042 -1.004 -0.962", "F -3.178 -0.520 -0.073", "Cl 0.299 -2.358 1.872", "O -0.085 1.751 1.465", "O -1.891 -0.203 1.878", "O 1.971 0.263 2.344", "H 0.366 -0.361 -4.243", "H 1.420 0.846 -3.700", "H -2.111 -0.608 -1.285", "H -0.004 1.639 -0.174", "H 1.239 -1.866 -1.487", "H 0.655 -1.324 -0.043", "H -2.590 -0.370 0.834", "H 1.523 -0.615 2.295", "H 0.718 1.306 1.853", "H -0.132 2.637 1.856", "H -1.322 0.606 1.763", "H -1.238 -0.952 1.926", "H 2.214 0.369 3.277", "H 1.958 -0.583 -0.753"], "saddle 1": ["N -1.159 0.507 -0.654", "Si 0.366 0.000 -1.247", "O 1.561 -0.296 -0.181", "O 0.892 0.308 -2.769", "N -0.091 -1.773 -1.601", "F 0.853 2.179 -0.978", "Cl 1.610 0.555 2.829", "O 1.144 3.039 1.187", "O -1.311 -0.470 2.052", "O -0.856 -2.923 0.892", "H -1.982 0.014 -1.002", "H -1.349 1.506 -0.617", "H 1.540 0.007 0.757", "H 1.214 1.207 -2.934", "H 0.717 -2.303 -1.947", "H -0.827 -1.875 -2.310", "H 0.981 2.604 0.070", "H -0.454 -0.183 2.434", "H 1.287 2.258 1.804", "H 0.331 3.481 1.488", "H -1.312 -0.051 1.156", "H -1.056 -2.095 1.398", "H -0.419 -2.261 -0.735", "H -1.679 -3.434 0.906"], "intermediate 1": ["N 0.179 -1.668 0.515", "Si 1.266 -0.568 1.314", "O 1.946 0.686 0.393", "O 1.502 -0.529 2.967", "N -0.226 0.671 1.639", "F 2.613 -1.577 1.036", "Cl -1.915 2.592 -0.680", "O -2.856 -0.051 -2.117", "O -0.247 -0.842 -2.137", "O 0.640 1.427 -1.755", "H 0.505 -2.630 0.428", "H -0.803 -1.673 0.789", "H 2.846 0.491 0.086", "H 2.244 -1.071 3.274", "H -0.946 0.250 2.235", "H -0.712 1.026 0.801", "H -1.226 -0.680 -2.169", "H 0.105 1.501 2.140", "H -3.438 -0.555 -1.528", "H -2.676 0.792 -1.637", "H 0.266 0.432 -2.013", "H -0.080 -1.204 -1.218", "H 1.192 1.254 -0.924", "H -0.178 1.928 -1.438"], "saddle 2": ["N -0.374 -1.922 -2.207", "Si -0.490 -1.164 -0.689", "O -1.898 -0.563 0.016", "O 0.920 -0.790 0.225", "N -0.366 0.593 -1.568", "F -0.615 -2.638 0.140", "Cl 0.205 3.306 0.401", "O 2.484 1.269 -0.146", "O -1.249 1.170 2.175", "O 0.670 -0.530 2.609", "H -0.397 -2.933 -2.303", "H -0.288 -1.445 -3.099", "H -2.398 -1.233 0.507", "H 0.822 -0.746 1.427", "H -1.178 0.747 -2.174", "H 0.462 0.692 -2.165", "H -0.798 1.912 1.703", "H -0.340 1.391 -0.910", "H 1.525 -0.018 -0.014", "H 2.831 1.415 -1.040", "H -1.635 0.640 1.442", "H 1.861 2.022 0.017", "H 0.333 -1.326 3.055", "H -0.088 0.152 2.598"], "intermediate 2": ["N -1.255 -2.250 -1.739", "Si -0.792 -0.959 -0.740", "O -1.760 0.319 -0.251", "O 0.876 -0.739 -0.266", "N -0.379 0.117 -2.323", "F -1.035 -1.844 0.675", "Cl 2.274 1.718 -1.164", "O 0.500 1.247 3.040", "O -0.189 2.503 0.710", "O 1.608 -0.966 2.077", "H -1.580 -3.132 -1.354", "H -1.280 -2.233 -2.754", "H -2.257 0.148 0.563", "H 1.171 -0.902 0.764", "H 0.129 0.987 -2.110", "H -1.240 0.386 -2.810", "H 0.261 1.758 2.222", "H 0.201 -0.383 -3.006", "H 1.421 0.047 -0.608", "H 0.609 2.399 0.145", "H -0.817 1.843 0.346", "H 1.099 1.824 3.538", "H 1.221 -1.732 2.530", "H 1.215 -0.154 2.517"], "saddle 3": ["N 0.316 -1.876 0.408", "Si 0.953 -0.449 1.146", "O 1.043 0.978 0.174", "O 1.354 -0.237 2.746", "N -0.870 0.064 1.661", "F 2.529 -0.830 0.661", "Cl -0.962 3.182 0.196", "O -2.374 0.651 -0.983", "O -0.492 -0.956 -2.226", "O 1.494 0.739 -2.186", "H 0.970 -2.628 0.202", "H -0.579 -2.263 0.702", "H 0.360 1.721 0.225", "H 2.288 -0.393 2.951", "H -0.928 1.004 2.068", "H -1.239 -0.577 2.370", "H -1.229 -0.370 -1.934", "H -1.530 0.052 0.869", "H -2.039 1.544 -0.731", "H -3.302 0.782 -1.232", "H 0.762 0.063 -2.378", "H -0.212 -1.386 -1.379", "H 1.349 0.882 -0.946", "H 2.340 0.305 -2.384"], "intermediate 3": ["N -1.532 -1.950 1.330", "Si -0.218 -1.454 -0.007", "O -1.352 -0.760 -0.979", "O 0.616 -0.664 1.161", "N 1.092 -1.110 -1.384", "F 0.076 -3.055 -0.213", "Cl -3.448 0.677 0.761", "O 1.052 1.848 -1.362", "O -1.053 2.649 0.187", "O 2.733 0.929 0.576", "H -2.173 -2.677 0.996", "H -1.099 -2.306 2.189", "H -2.144 -0.366 -0.538", "H 1.420 -0.120 0.957", "H 1.223 2.543 -2.016", "H 1.163 -0.095 -1.567", "H 0.832 -1.555 -2.270", "H -1.792 2.023 0.380", "H 0.258 2.144 -0.848", "H 2.251 1.425 -0.130", "H 2.888 1.574 1.282", "H -2.122 -1.142 1.589", "H 2.031 -1.448 -1.151", "H -0.703 2.889 1.059"], "saddle 4": ["N 0.478 0.547 -2.086", "Si 1.558 0.725 -0.645", "O 1.527 -0.603 0.250", "O 1.403 2.158 0.048", "N -1.436 0.806 0.091", "F 2.981 0.711 -1.394", "Cl -0.071 -0.888 2.810", "O -0.606 -1.989 -2.072", "O 0.359 2.253 2.464", "O -1.488 -2.570 0.467", "H 0.944 0.747 -2.981", "H -0.341 1.162 -1.998", "H 0.987 -0.692 1.083", "H 0.987 2.237 0.962", "H -1.332 0.380 1.016", "H -1.779 1.756 0.245", "H 0.209 1.310 2.704", "H -2.189 0.296 -0.375", "H -0.882 -2.210 -1.147", "H 0.048 -2.666 -2.307", "H 1.009 2.576 3.107", "H 0.084 -0.439 -2.134", "H -1.397 -3.510 0.684", "H -1.052 -2.097 1.210"], "the products' complex": ["N 1.366 -0.414 0.869", "Si 1.088 1.390 0.212", "O 2.331 1.842 1.223", "O 1.388 0.789 -1.319", "N -2.151 -0.354 -0.959", "F 0.842 2.979 -0.356", "Cl -0.778 -2.984 0.180", "O -0.491 1.275 0.790", "O 0.777 -1.749 -2.391", "O -1.645 -0.770 2.436", "H 2.297 -0.759 0.612", "H 0.692 -1.117 0.528", "H 2.549 2.785 1.197", "H 1.339 1.448 -2.028", "H -0.980 2.113 0.783", "H -3.159 -0.255 -0.796", "H -1.946 -0.192 -1.951", "H 0.999 -0.865 -2.027", "H -1.629 0.327 -0.373", "H -1.278 0.002 1.961", "H -1.424 -1.523 1.851", "H 1.320 -0.449 1.892", "H 0.331 -2.205 -1.650", "H -1.836 -1.313 -0.685"], "saddle 5": ["N -1.869 -1.182 -0.492", "Si -0.779 -0.287 0.692", "O -1.371 -0.696 2.101", "O -0.901 1.167 0.015", "N 0.771 -1.142 0.231", "F -0.660 0.457 4.048", "Cl 1.408 3.128 -0.028", "O 1.036 0.791 2.086", "O 1.737 0.538 -1.818", "O -0.532 -0.683 -2.941", "H -2.823 -0.799 -0.486", "H -1.960 -2.188 -0.301", "H -1.075 -0.188 3.031", "H -0.194 1.866 0.066", "H 0.546 0.905 2.937", "H 0.643 -2.111 -0.089", "H 1.423 -1.159 1.024", "H 1.730 1.415 -1.365", "H 1.248 1.678 1.732", "H -1.021 -0.103 -3.544", "H 0.264 -0.168 -2.680", "H -1.500 -1.069 -1.469", "H 1.257 -0.620 -0.544", "H 2.621 0.448 -2.206"], "intermediate 4": ["N -0.294 2.009 0.369", "Si 0.743 0.722 -0.676", "O 1.381 2.037 -1.464", "O -0.626 -0.035 -1.241", "N 1.776 -0.525 -1.773", "F 0.089 0.042 2.941", "Cl -3.286 0.637 0.238", "O 1.507 0.107 0.650", "O -0.780 -2.634 -0.109", "O -1.684 -1.277 2.056", "H -0.668 2.748 -0.236", "H -1.112 1.604 0.846", "H 2.047 1.907 -2.154", "H -1.506 0.223 -0.871", "H 0.121 -2.990 -0.049", "H 1.585 -1.495 -1.499", "H 2.789 -0.395 -1.680", "H 1.079 0.185 1.530", "H -2.284 -0.664 1.555", "H -1.307 -1.866 1.347", "H -0.708 -0.548 2.558", "H 0.277 2.482 1.077", "H 1.558 -0.459 -2.773", "H -0.693 -1.814 -0.642"], "saddle 6": ["N -0.262 2.111 0.554", "Si 0.862 0.835 -0.397", "O 1.281 1.797 -1.699", "O -0.501 -0.010 -0.944", "N 1.852 -0.755 -0.900", "F 0.442 -0.402 1.602", "Cl -3.298 0.860 0.247", "O 2.157 1.293 0.592", "O -1.208 -2.640 -0.655", "O -1.698 -1.377 1.646", "H -1.276 2.040 0.371", "H -0.151 2.006 1.567", "H 0.701 1.714 -2.469", "H -1.393 0.302 -0.679", "H -0.441 -3.233 -0.625", "H 1.807 -1.462 -0.158", "H 2.842 -0.548 -1.053", "H 2.137 0.917 1.483", "H -2.312 -0.670 1.303", "H -1.620 -2.020 0.883", "H -0.599 -0.869 1.654", "H 0.030 3.067 0.328", "H 1.492 -1.198 -1.751", "H -0.844 -1.754 -0.902"], "intermediate 5": ["N 0.028 -1.438 -0.161", "Si 0.939 0.214 -0.750", "O -0.519 0.769 -1.539", "O 0.440 0.918 0.806", "N 2.521 -0.523 0.160", "F 1.399 -0.704 -2.125", "Cl -1.276 -2.084 2.919", "O 1.930 1.570 -1.165", "O -1.779 0.635 1.829", "O -2.935 0.470 -0.459", "H -0.875 -1.514 -0.637", "H -0.179 -1.531 0.847", "H -3.497 1.224 -0.693", "H 0.761 1.827 0.896", "H 1.470 2.189 -1.746", "H 2.957 -1.288 -0.364", "H 2.329 -0.872 1.104", "H -0.797 0.805 1.404", "H -2.374 0.558 1.000", "H -2.067 0.616 -0.937", "H -0.547 0.520 -2.474", "H 0.554 -2.276 -0.427", "H 3.235 0.205 0.259", "H -1.718 -0.287 2.249"], "saddle 7": ["N 0.473 -1.727 0.183", "Si 0.823 -0.029 -0.745", "O -0.839 0.060 -1.240", "O 0.452 0.718 0.860", "N 2.689 -0.244 -0.161", "F 1.260 -0.957 -2.112", "Cl -2.382 -2.316 1.824", "O 1.328 1.481 -1.416", "O -1.727 0.609 1.907", "O -2.891 1.468 -0.287", "H -0.485 -1.796 0.567", "H 1.097 -1.921 0.972", "H -2.775 2.414 -0.466", "H 0.711 1.652 0.881", "H 0.593 1.959 -1.824", "H 3.071 -1.173 -0.362", "H 2.825 -0.071 0.840", "H -0.661 0.642 1.419", "H -2.303 1.011 1.186", "H -2.130 1.011 -0.743", "H -0.998 -0.341 -2.105", "H 0.576 -2.513 -0.466", "H 3.283 0.426 -0.658", "H -1.989 -0.364 1.946"], "intermediate 6": ["N -0.650 -1.590 0.140", "Si -0.873 0.138 -0.744", "O 0.248 -0.333 -1.965", "O -1.789 0.716 0.595", "N -1.142 1.845 -1.662", "F -2.224 -0.483 -1.563", "Cl 1.893 -2.085 2.328", "O 0.587 0.846 0.128", "O 0.701 0.770 2.742", "O 2.913 -0.341 -0.052", "H -1.476 -1.835 0.693", "H 0.155 -1.647 0.788", "H -0.171 -0.779 -2.713", "H -2.736 0.540 0.511", "H 1.485 0.428 -0.069", "H -1.114 1.745 -2.681", "H -2.040 2.276 -1.424", "H 1.064 -0.150 2.770", "H 3.017 -0.885 -0.848", "H -0.166 0.712 3.173", "H 2.720 -0.984 0.675", "H -0.516 -2.341 -0.543", "H -0.416 2.525 -1.416", "H 0.531 0.912 1.135"], "saddle 8": ["N 0.655 2.489 0.656", "Si 0.489 0.693 1.310", "O 0.245 1.216 2.867", "O 2.144 0.447 1.194", "N 0.221 -1.183 1.624", "F -1.016 0.682 0.614", "Cl 0.790 -2.947 -1.063", "O 0.911 0.189 -1.193", "O -2.139 -1.915 -1.560", "O -1.476 0.559 -2.553", "H -0.200 3.039 0.790", "H 0.863 2.506 -0.348", "H 0.018 0.572 3.551", "H 2.498 0.424 0.293", "H 0.989 -0.789 -1.271", "H 0.388 -1.756 0.772", "H 0.870 -1.542 2.332", "H -1.247 -2.315 -1.422", "H 0.094 0.399 -1.705", "H -1.797 -0.335 -2.278", "H -1.390 0.510 -3.517", "H 1.417 2.992 1.122", "H -0.729 -1.407 1.939", "H -2.597 -2.528 -2.156"], "saddle 9": ["N -1.509 -1.239 -2.021", "Si -0.389 -0.060 -1.143", "O -1.314 0.597 -0.042", "O 0.155 0.748 -2.408", "N 0.781 -1.271 -0.476", "F -1.191 0.250 2.350", "Cl 1.633 3.338 -2.223", "O 1.629 1.248 0.087", "O -0.158 -2.125 1.969", "O 0.877 1.830 2.673", "H -2.314 -0.743 -2.432", "H -1.906 -1.956 -1.397", "H -1.267 0.462 1.000", "H 0.659 1.619 -2.355", "H 1.383 1.562 0.990", "H 0.426 -1.702 0.431", "H 1.651 -0.771 -0.237", "H -0.869 -2.783 1.932", "H 1.742 2.049 -0.471", "H 0.556 2.732 2.823", "H 0.061 1.265 2.639", "H -1.055 -1.739 -2.799", "H 1.020 -2.041 -1.116", "H -0.600 -1.271 2.227"], "intermediate 7": ["N -0.557 2.476 1.090", "Si -0.254 0.580 0.864", "O 0.940 0.723 1.991", "O -1.862 0.353 1.095", "N 0.264 0.823 -0.871", "F 2.735 0.116 -1.243", "Cl -2.552 -2.516 0.019", "O 0.060 -1.218 0.704", "O 2.253 -2.048 -0.124", "O -1.333 -0.958 -2.465", "H -0.888 2.675 2.041", "H 0.288 3.044 0.958", "H 1.381 -0.092 2.275", "H -2.245 -0.532 0.898", "H 0.989 -1.622 0.377", "H -0.295 0.203 -1.502", "H 0.153 1.776 -1.233", "H 2.875 -2.207 0.603", "H -0.700 -1.807 0.428", "H -1.811 -1.484 -1.784", "H -2.032 -0.492 -2.950", "H -1.272 2.846 0.455", "H 1.299 0.555 -1.030", "H 2.564 -1.192 -0.594"], "saddle 10": ["N -0.509 2.507 1.132", "Si -0.244 0.598 0.885", "O 1.005 0.740 1.956", "O -1.852 0.417 1.178", "N 0.197 0.866 -0.877", "F 2.647 0.020 -1.373", "Cl -2.647 -2.421 0.093", "O 0.043 -1.172 0.702", "O 2.130 -2.037 -0.177", "O -1.582 -0.790 -2.408", "H -0.798 2.705 2.097", "H 0.339 3.062 0.969", "H 1.449 -0.082 2.215", "H -2.256 -0.461 0.990", "H 1.020 -1.623 0.319", "H 1.202 0.565 -1.088", "H -0.411 0.275 -1.489", "H 2.768 -2.192 0.537", "H -0.735 -1.741 0.451", "H -1.110 -1.393 -3.003", "H -1.969 -1.374 -1.717", "H -1.244 2.893 0.529", "H 0.104 1.828 -1.218", "H 2.453 -1.191 -0.703"]}, "run_times": ["search by a learned potential (OrbMol-v2) plus a model of solvation (24 atoms): 715 s on 32 vCPUs (Intel Xeon).", "convergence of saddles, with the descents to their ends, by B3LYP-D4 in C-PCM water, in PySCF, 11 runs (24 atoms): 178 to 667 s each on 8 vCPUs (AMD EPYC, Intel Xeon).", "relaxation of the lowest candidates by B3LYP-D4 in C-PCM water, in PySCF, 11 runs (24 atoms): 47 to 450 s each on 8 vCPUs (AMD EPYC, Intel Xeon).", "vibrations by B3LYP-D4 in C-PCM water, in PySCF, 19 runs (24 atoms): 476 to 1,002 s each on 16 vCPUs (AMD EPYC, Intel Xeon).", "def2-TZVPD single points in PySCF, in four functionals in SMD water, and in ωB97M-V also in C-PCM and a vacuum, 25 runs (2 to 24 atoms): 11 to 934 s each on 4 vCPUs (AMD EPYC, Intel Xeon).", "search by a learned potential (OrbMol-v2) plus a model of solvation, 2 runs (11 to 13 atoms): 59 to 255 s each on 16 vCPUs (Intel Xeon).", "relaxation of the lowest candidates by B3LYP-D4 in C-PCM water, in PySCF, 5 runs (2 to 13 atoms): 12 to 258 s each on 4 vCPUs (AMD EPYC, Intel Xeon).", "vibrations by B3LYP-D4 in C-PCM water, in PySCF, 5 runs (2 to 13 atoms): 7 to 166 s each on 4 vCPUs (AMD EPYC).", "search by a learned potential (OrbMol-v2) plus a model of solvation, 3 runs (2 to 9 atoms): 11 to 216 s each on 4 vCPUs (AMD EPYC)."]}